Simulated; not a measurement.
{"formula": "ZrNbSn", "space_group": "I4/mmm", "property": "relaxed structure and formation energy", "method": {"name": "r²SCAN", "program": "dft", "known_error": "On alloys and other crystals with few anions or none in our tests, it missed measured formation enthalpies by 0.05 eV per atom and volumes by 1.5% on average. Its competing phases and elements may have used one too. Put on one zero, their energies agreed within 0.13 meV per atom in nine of ten, but about one magnetic run in fifty ended in another state."}, "notes": ["A learned potential took the relaxation's first steps, and DFT finished it. No distortion of lower symmetry was looked for, except any that an order of spins or orbitals brings, so the crystal may be unstable against one.", "The values with spin–orbit coupling rest on a further run, with no atom moved. All the others leave it out.", "The hull is built from a list of measured and predicted phases of these elements, in the same method. Most of those were relaxed by a learned potential and then loosely by DFT, which in a few left the potential's cell as it was.", "In our tests the cohesive energies of 22 transition metals missed by 0.4 eV per atom on average, and a compound carries its elements' errors in proportion.", "The states at the Fermi level are averaged over about 0.1 eV.", "The formation energy is relative to ω-Zr (lower in r²SCAN than its usual form), bcc Nb and grey Sn.", "Our list of phases has no other structure of this formula, so none was compared.", "r²SCAN puts grey tin, the reference for Sn, about 0.1 eV per atom too far below white tin, the metal (against the real difference in Mehl et al., arXiv:2010.07168). So a metal's formation energy can be about 0.1 eV too high for each Sn atom, as our fit to measured intermetallics also finds, with a wide scatter. That changes its energy above the hull only where elemental Sn is a competing phase."], "structure": {"cell": {"a": 4.051, "c": 15.545}, "sites": [["Zr", "4e", 0, 0, 0.1725], ["Nb", "4c", 0, 0.5, 0], ["Sn", "4e", 0, 0, 0.3631]], "relaxed_in": "r²SCAN", "before_relaxation": {"source": "a calculated one from the Alexandria database", "space_group": "I4/mmm", "cell": {"a": 4.059, "c": 15.591}, "sites": [["Zr", "4e", 0, 0, 0.1728], ["Nb", "4c", 0, 0.5, 0], ["Sn", "4e", 0, 0, 0.3629]]}}, "values": {"formation_energy_eV_per_atom": -0.466, "energy_above_hull_meV_per_atom": 0, "cohesive_energy_eV_per_atom": 5.59, "band_gap_eV": 0.0, "states_at_fermi_level_per_eV_per_atom": 0.5, "unenhanced_sommerfeld_coefficient_mJ_per_K2_per_mol_of_atoms": 1.18, "density_g_per_cm3": 7.89, "volume_Å3_per_atom": 21.25, "magnetic_order": "none", "formation_energy_with_spin_orbit_eV_per_atom": -0.469, "band_gap_with_spin_orbit_eV": 0.0, "states_at_fermi_level_with_spin_orbit_per_eV_per_atom": 0.51, "dimensions_of_bonding": 3, "is_polar": false, "nearest_neighbours_Å": {"Nb–Nb": 2.86, "Zr–Sn": 2.92}, "neighbours": {"Zr": "5 Sn (4 at 2.92 and 1 at 2.96 Å), 4 Nb at 3.36 Å and 4 Zr at 3.74 Å", "Nb": "4 Nb at 2.86 Å, 4 Sn at 2.94 Å and 4 Zr at 3.36 Å [cuboctahedron]", "Sn": "5 Zr (4 at 2.92 and 1 at 2.96 Å) and 4 Nb at 2.94 Å"}, "lowest_mixture_of_other_formulas": [{"formula": "Nb3Sn", "space_group": "Pm-3n", "share_of_atoms": 0.444, "formation_energy_eV_per_atom": -0.226, "structure_is_from": "the Materials Project"}, {"formula": "Zr5Sn3", "space_group": "P6_3/mcm", "share_of_atoms": 0.356, "formation_energy_eV_per_atom": -0.633, "structure_is_from": "the Materials Project"}, {"formula": "Zr5Sn4", "space_group": "P6_3/mcm", "share_of_atoms": 0.2, "formation_energy_eV_per_atom": -0.65, "structure_is_from": "the Materials Project"}], "energy_above_that_mixture_meV_per_atom": -10}, "notes_on_the_results": {"notes": ["The relaxed crystal is itself among the listed phases, one from Alexandria.", "No lower state came from starting with parallel or opposed spins."]}, "run_times": {"relaxation_and_ground_state": ["The learned potential PET-MAD, first guess at the structure, which DFT may not use (6 atoms): 12 s on 4 vCPUs (AMD EPYC).", "r²SCAN single point, 12 runs: from 3 s (6 atoms, 243 k-points, light settings) to 44 s (12 atoms, 144 k-points, spin-polarised, light settings) on 4 vCPUs, summing to 2.8 min.", "r²SCAN relaxation (6 atoms, 400 k-points, 5 steps): 15 s on 4 vCPUs (Intel Xeon).", "r²SCAN single point with band energies (6 atoms, 400 k-points, bands at 172 k-points): 15 s on 4 vCPUs (Intel Xeon 6975P-C).", "r²SCAN single point with density of states (6 atoms, 147 k-points, 1,176-point k-mesh for the density of states): 6 s on 4 vCPUs (Intel Xeon 6975P-C).", "r²SCAN+SOC single point with density of states (6 atoms, 147 k-points, 1,176-point k-mesh for the density of states): 49 s on 4 vCPUs (Intel Xeon Platinum 8175M).", "Together these used 18 vCPU-minutes."]}}